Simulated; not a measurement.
{"formula": "KLu3F10", "space_group": "P6_3mc", "property": "band gap", "method": {"name": "HSE06, without phonons or spin–orbit coupling, but for the values that name the coupling", "program": "dft"}, "notes": ["The change that spin–orbit coupling makes to the gap is from HSE06 made self-consistent with it.", "The remaining notes are on the crystal's structure and ground state.", "r²SCAN puts Lu's filled 4f levels above fluorine's 2p band, so a fluoride's gap can be too narrow in r²SCAN. In our tests two Lu fluorides' gaps lay 1.2 to 1.3 eV under those with Y in place of Lu, against 0.2 to 0.3 in HSE06."], "structure": {"cell": {"a": 8.019, "c": 13.106}, "sites": [["K", "2a", 0, 0, 0], ["K", "2b", "1/3", "2/3", 0.2482], ["Lu", "6c", 0.174, 0.826, 0.742], ["Lu", "6c", 0.4941, 0.5059, 0.5019], ["F", "2b", "1/3", "2/3", 0.4553], ["F", "2b", "1/3", "2/3", 0.7899], ["F", "6c", 0.1104, 0.8896, 0.2082], ["F", "6c", 0.1832, 0.8168, 0.5657], ["F", "6c", 0.222, 0.778, 0.0391], ["F", "6c", 0.4824, 0.5176, 0.6774], ["F", "12d", 0.0027, 0.3374, 0.8717]], "relaxed_in": "r²SCAN", "starting_structure": "a measured one from the Crystallography Open Database"}, "values": {"band_gap_eV": 9.32, "gap_type": "direct", "valence_top_at": "Γ", "conduction_bottom_at": "Γ", "least_direct_gap_eV": 9.32, "band_gap_with_spin_orbit_eV": 9.24, "least_direct_gap_with_spin_orbit_eV": 9.24}, "ground_state": {"method": "r²SCAN", "program": "dft", "energy_above_hull_meV_per_atom": 0, "band_gap_eV": 7.4, "magnetic_order": "none"}, "notes_on_the_results": {"on_the_method": {"known_error": "In our tests on 19 halides to which it gave over 6 eV, HSE06 was 2 eV narrower than the measured gap on average."}}, "run_times": {"this_property": ["HSE06 single point with band energies (56 atoms, 2×2×2 k-mesh, bands at 2 k-points): 48 s on 32 vCPUs (AMD EPYC).", "r²SCAN+SOC single point with band energies (56 atoms, 18 k-points, with a search for the band edges over many further k-points): 1.7 min on 16 vCPUs (AMD EPYC).", "HSE06+SOC single point (56 atoms, 2×2×2 k-mesh): 4.0 min on 32 vCPUs (AMD EPYC).", "Together these used 3.0 vCPU-hours."]}}